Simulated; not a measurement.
{"material": "Hf0.5Zr0.5O2 with Se on 1.56% of the anion sites, stress-free", "wanted": "its permittivity, stiffness and piezoelectric constants", "series": ["Fluorite oxides with 1 Se on anion sites, in a cell of 32 formula units, stress-free: the host changes", "Hf0.5Zr0.5O2 with n Se on anion sites, in a cell of 32 formula units, stress-free: the number n changes"], "method": "Plane-wave PAW DFT in our DFT code, at 0 K, in a neutral periodic cell of 32 formula units, Hf16Zr16O63Se, with a smooth cutoff centred at 570 eV (510 in HSE06). Structures were searched with the learned potential PET-MAD, and relaxed on the forces of r²SCAN+rVV10. The cations are in one fixed quasi-random arrangement. Vacancies and guest anions are on the lowest sites that a search of each stress-free phase found. The search for the tetragonal phase leans against forms in which Hf and Zr lose their eighth bond, so such a form can lie lower. The cell's edges are relaxed and its angles held, but for the monoclinic one. Values in r²SCAN, PBEsol, LDA and HSE06 are each relaxed again in that functional, on its own lattice. Gaps are between the last filled and the first empty level on four k-points that include Γ, after a search for lower electronic states. Optical permittivities and Born charges are by perturbation theory, on k-points that our DFT code refines. The ions' harmonic response, the stiffness and the Berry phases are by finite differences on the k-point (¼, ¼, ¼), and in HSE06 on those four points.", "definitions": "Permittivities are relative and at fixed strain, stiffnesses are at fixed field, and piezoelectric constants are the proper ones. All are those of one domain, with no part from moving walls, hopping defects or a change of phase. Axes 1, 2 and 3 are x, y and z, which lie along or near each cell's a, b and c. In the polar phase a is the long axis, and c points along the polarisation as counted from the fluorite structure. The tetragonal phase has a cell like the fluorite's, and its fourfold axis is that of its largest shift, which is usually a. d33f is along c, with the plane across it clamped. A mean is a third of the trace. The effective polar frequency is that at which one vibration with all the Born charges' strength would give the ions' part of the permittivity. The shifts are means along axis 3, for a field or a strain along it, and linearity is tested only there. Coordinations are Hoppe's effective ones.", "known_errors": ["Mean errors of r²SCAN+rVV10 against measurements at room temperature, with marks that were set beforehand: monoclinic and polar fluorites' static permittivity, 17% on 4 values (mark 25%); bulk yttria-stabilised zirconia's static permittivity, 21% on 4 values (mark 20%) and 44% on 1 change with doping, which misses; doped tetragonal and cubic films' static permittivity, 41% on 6 values (mark 25%), which misses; yttria-stabilised zirconia's optical permittivity, 9% on 1 value (mark 10%).", "For HfO2 and its alloys alone, the sizes were off by these amounts: static permittivity −31 to +145% (8 values).", "For ZrO2 and its alloys alone, the sizes were off by these amounts: static permittivity −11 to +27% (6 values); optical permittivity +9% (1 value).", "Laboratories differ by up to about half on these permittivities. Stiffnesses, piezoelectric constants, strained films and uncompensated vacancies weren't checked against measurements.", "Against denser k-meshes, in one or two doped cells, the semilocal permittivities, stiffnesses and e33 moved by 0.2% at most, and the shears' e by under 2%, but the one k-point splits tetragonal HfO2's two equal principal values by up to 6%.", "In 16 polar cells VASP, along our DFT code's patterns of shifts, differed on average by 2.9% in the ions' part of ε33, 3.7% in e33 and 0.6% in C33.", "In 3 doped hafnias, the standard deviation between two or three quasi-random arrangements was 0 to 2% in the monoclinic phase's mean static permittivity, 1 to 5% in the polar one's, 18 to 39% in the tetragonal one's and 7 to 43% in e33.", "In 5 doped zirconias, the standard deviation between two or three quasi-random arrangements was 0 to 1% in the monoclinic phase's mean static permittivity, 1 to 10% in the polar one's, 2 to 7% in the tetragonal one's and 3 to 32% in e33."], "doubts": ["Some of these results are doubtful; see the notes after them."], "phases": {"polar orthorhombic (Pca2₁)": {"mean_static_permittivity": {"r²SCAN+rVV10": 23.6, "r²SCAN": 24.4, "PBEsol": 24.9, "LDA": 23.3, "HSE06": 23.5}, "static_permittivity_11_22_33": {"r²SCAN+rVV10": [21.1, 25.3, 24.3], "r²SCAN": [21.7, 26.3, 25.2], "PBEsol": [22.4, 27.2, 25.1], "LDA": [21.1, 25.5, 23.5], "HSE06": [20.8, 25.1, 24.5]}, "mean_optical_permittivity": {"r²SCAN+rVV10": 5.03, "r²SCAN": 5.01, "PBEsol": 5.48, "LDA": 5.49, "HSE06": 4.67}, "e33_C_per_m2": {"r²SCAN+rVV10": -1.42, "r²SCAN": -1.31, "PBEsol": -1.33, "LDA": -1.49, "HSE06": -1.32}, "e31_C_per_m2": {"r²SCAN+rVV10": -1.52, "r²SCAN": -1.79, "PBEsol": -1.46, "LDA": -1.17, "HSE06": -1.88}, "e32_C_per_m2": {"r²SCAN+rVV10": -1.46, "r²SCAN": -1.49, "PBEsol": -1.4, "LDA": -1.34, "HSE06": -1.45}, "e15_C_per_m2": {"r²SCAN+rVV10": -0.15, "r²SCAN": -0.2, "PBEsol": -0.14, "LDA": -0.08, "HSE06": -0.23}, "e24_C_per_m2": {"r²SCAN+rVV10": 0.66, "r²SCAN": 0.66, "PBEsol": 0.69, "LDA": 0.69, "HSE06": 0.58}, "d33_pm_per_V": {"r²SCAN+rVV10": -2.3, "r²SCAN": -1.7, "PBEsol": -2.2, "LDA": -2.8, "HSE06": -1.7}, "d31_pm_per_V": {"r²SCAN+rVV10": -2.5, "r²SCAN": -3.7, "PBEsol": -2.5, "LDA": -1.2, "HSE06": -4.1}, "d32_pm_per_V": {"r²SCAN+rVV10": -2.0, "r²SCAN": -1.9, "PBEsol": -2.0, "LDA": -1.9, "HSE06": -1.7}, "d15_pm_per_V": {"r²SCAN+rVV10": -1.6, "r²SCAN": -2.3, "PBEsol": -1.7, "LDA": -0.9, "HSE06": -2.7}, "d24_pm_per_V": {"r²SCAN+rVV10": 7.6, "r²SCAN": 7.8, "PBEsol": 8.6, "LDA": 8.1, "HSE06": 6.6}, "d33f_pm_per_V": {"r²SCAN+rVV10": -3.76, "r²SCAN": -3.44, "PBEsol": -3.67, "LDA": -3.96, "HSE06": -3.4}, "C11_C22_C33_GPa": {"r²SCAN+rVV10": [386, 390, 376], "r²SCAN": [364, 387, 378], "PBEsol": [371, 373, 362], "LDA": [406, 392, 375], "HSE06": [359, 397, 387]}, "C23_C13_C12_GPa": {"r²SCAN+rVV10": [130, 115, 151], "r²SCAN": [127, 106, 140], "PBEsol": [127, 114, 147], "LDA": [136, 130, 167], "HSE06": [128, 102, 137]}, "C44_C55_C66_GPa": {"r²SCAN+rVV10": [88, 91, 121], "r²SCAN": [85, 85, 116], "PBEsol": [81, 85, 115], "LDA": [86, 94, 124], "HSE06": [88, 84, 116]}, "Hill_bulk_and_shear_moduli_GPa": {"r²SCAN+rVV10": [216, 109], "r²SCAN": [208, 106], "PBEsol": [209, 102], "LDA": [226, 109], "HSE06": [208, 107]}, "gap_eV": {"r²SCAN+rVV10": 3.47, "r²SCAN": 3.48, "PBEsol": 3.01, "LDA": 2.95, "HSE06": 4.35}, "lattice_constants_A": {"r²SCAN+rVV10": [5.263, 5.07, 5.089], "r²SCAN": [5.278, 5.083, 5.104], "PBEsol": [5.255, 5.064, 5.082], "LDA": [5.211, 5.026, 5.038], "HSE06": [5.27, 5.077, 5.098]}, "what_explains_them_in_r²SCAN+rVV10": {"volume_per_cation_site_A3": 33.95, "density_g_per_cm3": 8.257, "by_element": {"Hf": {"coordination": 6.7, "bond_A": 2.137, "bader_charge_e": 2.72, "mean_born_charge_e": 5.27, "shift_against_O_pm_per_MV_per_cm": 0.74, "shift_against_O_pm_per_percent_of_strain": -1.01}, "Zr": {"coordination": 6.6, "bond_A": 2.149, "bader_charge_e": 2.68, "mean_born_charge_e": 5.32, "shift_against_O_pm_per_MV_per_cm": 0.8, "shift_against_O_pm_per_percent_of_strain": -1.02}, "O": {"coordination": 3.4, "bond_A": 2.141, "bader_charge_e": -1.35, "mean_born_charge_e": -2.66}, "Se": {"coordination": 3.7, "bond_A": 2.574, "bader_charge_e": -1.03, "mean_born_charge_e": -1.66, "shift_against_O_pm_per_MV_per_cm": -0.36, "shift_against_O_pm_per_percent_of_strain": 1.04}}, "largest_shear_stress_that_the_held_shape_leaves_GPa": 1.1, "anions'_mean_polar_shift_A": 0.285, "vacancies'_and_guest_anions'_sites": [{"what": "Se", "bonded_sites": ["Hf", "Zr", "Zr"]}], "effective_polar_frequency_per_cm": 303, "ions'_part_of_the_permittivity_33": {"linear": 19.4, "between fields of ±1 MV/cm": 19.4}, "with_the_ions_clamped": {"e33_C_per_m2": 0.59, "C33_GPa": 431}, "ions'_part_of_e33_C_per_m2": {"linear": -2.01, "between strains of ±0.5%": -2.01}}}, "tetragonal (P4₂/nmc)": {"mean_static_permittivity": {"r²SCAN+rVV10": 63.7, "PBEsol": 56.4, "LDA": 43.6}, "static_permittivity's_principal_values": {"r²SCAN+rVV10": [18.9, 60.6, 111.4], "PBEsol": [20.7, 59.0, 89.5], "LDA": [20.6, 45.7, 64.6]}, "mean_optical_permittivity": {"r²SCAN+rVV10": 4.99, "PBEsol": 5.44, "LDA": 5.48}, "Hill_bulk_and_shear_moduli_GPa": {"r²SCAN+rVV10": [170, 43]}, "gap_eV": {"r²SCAN+rVV10": 3.72, "PBEsol": 3.22, "LDA": 3.09}, "lattice_constants_A": {"r²SCAN+rVV10": [5.246, 5.112, 5.099], "PBEsol": [5.227, 5.111, 5.092], "LDA": [5.159, 5.069, 5.053]}, "share_of_Hf_and_Zr_with_eight_bonds_of_those_that_vacancies_allow": {"r²SCAN+rVV10": 0.62, "PBEsol": 0.56, "LDA": 0.69}, "no_value": {"r²SCAN": "It relaxed to a structure nearer to the polar phase. It ended 0.10 Å rms from the pure polar phase, with 0 atoms over 0.7 Å from its sites, and 2% of the way to the antipolar phase.", "HSE06": "It relaxed to a structure nearer to the polar phase. It ended 0.10 Å rms from the pure polar phase, with 0 atoms over 0.7 Å from its sites, and 3% of the way to the antipolar phase."}, "what_explains_them_in_r²SCAN+rVV10": {"volume_per_cation_site_A3": 34.19, "density_g_per_cm3": 8.199, "by_element": {"Hf": {"coordination": 6.4, "bond_A": 2.132, "bader_charge_e": 2.72, "mean_born_charge_e": 5.27, "shift_against_O_pm_per_MV_per_cm": 2.81}, "Zr": {"coordination": 6.2, "bond_A": 2.136, "bader_charge_e": 2.69, "mean_born_charge_e": 5.39, "shift_against_O_pm_per_MV_per_cm": 3.15}, "O": {"coordination": 3.2, "bond_A": 2.135, "bader_charge_e": -1.36, "mean_born_charge_e": -2.68}, "Se": {"coordination": 3.9, "bond_A": 2.572, "bader_charge_e": -1.07, "mean_born_charge_e": -1.74, "shift_against_O_pm_per_MV_per_cm": -1.95}}, "largest_shear_stress_that_the_held_shape_leaves_GPa": 0.7, "anions'_mean_tetragonal_shift_along_a_b_c_A": [0.31, 0.02, 0.02], "vacancies'_and_guest_anions'_sites": [{"what": "Se", "bonded_sites": ["Hf", "Hf", "Hf", "Zr"]}], "effective_polar_frequency_per_cm": 170, "ions'_part_of_the_permittivity_33": {"linear": 60.9, "between fields of ±1 MV/cm": 69.5}}}, "monoclinic (P2₁/c)": {"mean_static_permittivity": {"r²SCAN+rVV10": 19.4, "r²SCAN": 19.9, "PBEsol": 20.4, "LDA": 19.3, "HSE06": 19.1}, "static_permittivity's_principal_values": {"r²SCAN+rVV10": [15.9, 20.3, 22.1], "r²SCAN": [16.3, 20.7, 22.6], "PBEsol": [16.6, 21.2, 23.5], "LDA": [15.7, 20.0, 22.2], "HSE06": [15.9, 19.7, 21.5]}, "mean_optical_permittivity": {"r²SCAN+rVV10": 4.9, "r²SCAN": 4.86, "PBEsol": 5.32, "LDA": 5.33, "HSE06": 4.53}, "Hill_bulk_and_shear_moduli_GPa": {"r²SCAN+rVV10": [180, 99]}, "gap_eV": {"r²SCAN+rVV10": 3.22, "r²SCAN": 3.21, "PBEsol": 2.68, "LDA": 2.62, "HSE06": 4.06}, "lattice_constants_A": {"r²SCAN+rVV10": [5.247, 5.122, 5.246], "r²SCAN": [5.282, 5.145, 5.248], "PBEsol": [5.255, 5.123, 5.235], "LDA": [5.201, 5.078, 5.2], "HSE06": [5.283, 5.15, 5.232]}, "what_explains_them_in_r²SCAN+rVV10": {"angles_deg": [90.0, 90.0, 99.0], "volume_per_cation_site_A3": 34.82, "density_g_per_cm3": 8.051, "by_element": {"Hf": {"coordination": 6.7, "bond_A": 2.132, "bader_charge_e": 2.71, "mean_born_charge_e": 5.17, "shift_against_O_pm_per_MV_per_cm": 0.53}, "Zr": {"coordination": 6.7, "bond_A": 2.149, "bader_charge_e": 2.68, "mean_born_charge_e": 5.29, "shift_against_O_pm_per_MV_per_cm": 0.57}, "O": {"coordination": 3.4, "bond_A": 2.139, "bader_charge_e": -1.35, "mean_born_charge_e": -2.63}, "Se": {"coordination": 3.7, "bond_A": 2.57, "bader_charge_e": -1.04, "mean_born_charge_e": -1.71, "shift_against_O_pm_per_MV_per_cm": 0.1}}, "largest_shear_stress_that_the_held_shape_leaves_GPa": 1.2, "vacancies'_and_guest_anions'_sites": [{"what": "Se", "bonded_sites": ["Hf", "Hf", "Zr"]}], "effective_polar_frequency_per_cm": 338, "ions'_part_of_the_permittivity_33": {"linear": 15.3, "between fields of ±1 MV/cm": 15.3}}}}, "changes": {"from": "Hf0.5Zr0.5O2, stress-free", "the polar phase's mean static permittivity": {"r²SCAN+rVV10": 0.7, "r²SCAN": 0.8, "PBEsol": 0.7, "LDA": 0.6, "HSE06": 0.8, "methods_agree_on_the_sign": "yes"}, "the polar phase's e33, in C/m²": {"r²SCAN+rVV10": 0.1, "r²SCAN": 0.06, "PBEsol": 0.11, "LDA": 0.12, "HSE06": 0.03, "methods_agree_on_the_sign": "yes"}, "the polar phase's d33 with its plane clamped, in pm/V": {"r²SCAN+rVV10": 0.12, "r²SCAN": 0.04, "PBEsol": 0.15, "LDA": 0.2, "HSE06": -0.08, "methods_agree_on_the_sign": "no"}, "the tetragonal phase's mean static permittivity": {"r²SCAN+rVV10": 3.5, "PBEsol": -7.0, "LDA": -2.6, "methods_agree_on_the_sign": "no"}, "the monoclinic phase's mean static permittivity": {"r²SCAN+rVV10": 0.9, "r²SCAN": 1.1, "PBEsol": 1.0, "LDA": 0.8, "HSE06": 1.0, "methods_agree_on_the_sign": "yes"}}, "r²SCAN+rVV10_structure_of_the_polar_phase": {"cell_A": [[10.526, 0.0, 0.0], [0.0, 10.141, 0.0], [0.0, 0.0, 10.178]], "fractional_positions": {"Hf": "0.9887 0.9888 0.0004; 0.9770 0.9839 0.4979; 0.0188 0.7565 0.2488; 0.9828 0.4886 0.4978; 0.0141 0.2639 0.7552; 0.7316 0.7574 0.5050; 0.7355 0.2567 0.4964; 0.5131 0.7634 0.7553; 0.5190 0.7571 0.2596; 0.4859 0.4938 0.9993; 0.4857 0.4942 0.4946; 0.5281 0.2869 0.7419; 0.2677 0.9881 0.2574; 0.2371 0.7588 0.9986; 0.2352 0.7511 0.4995; 0.2396 0.2551 0.0023", "Zr": "0.0154 0.7529 0.7507; 0.9884 0.4893 0.0033; 0.0162 0.2551 0.2469; 0.7676 0.9919 0.7554; 0.7682 0.9901 0.2528; 0.7378 0.7568 0.0024; 0.7702 0.4963 0.7517; 0.7650 0.4907 0.2488; 0.7365 0.2547 0.9994; 0.4866 0.9757 0.0209; 0.4834 0.9897 0.5111; 0.5175 0.2532 0.2479; 0.2163 0.0131 0.7131; 0.2672 0.4910 0.7484; 0.2674 0.4921 0.2456; 0.2363 0.2630 0.4917", "O": "0.8738 0.8536 0.8774; 0.8777 0.8535 0.6271; 0.8673 0.8513 0.3768; 0.8877 0.8551 0.1268; 0.9355 0.5876 0.8226; 0.8199 0.5907 0.5708; 0.9361 0.5889 0.3191; 0.8192 0.5874 0.0694; 0.8711 0.3554 0.8748; 0.8861 0.3521 0.6225; 0.8658 0.3556 0.3730; 0.8858 0.3539 0.1237; 0.9355 0.0897 0.8227; 0.8184 0.0887 0.5673; 0.9361 0.0884 0.3242; 0.8214 0.0866 0.0702; 0.6295 0.8958 0.8857; 0.6320 0.8911 0.6310; 0.6185 0.8942 0.3828; 0.6361 0.8862 0.1351; 0.6847 0.6632 0.8190; 0.5638 0.6616 0.5670; 0.6851 0.6580 0.3253; 0.5694 0.6566 0.0762; 0.6242 0.4034 0.8759; 0.6392 0.4022 0.6191; 0.6161 0.3924 0.3722; 0.6356 0.3907 0.1219; 0.6897 0.1708 0.8115; 0.5678 0.1694 0.5556; 0.6901 0.1610 0.3156; 0.5726 0.1529 0.0695; 0.3901 0.8244 0.8998; 0.3664 0.8433 0.6309; 0.3699 0.8518 0.3829; 0.3805 0.8493 0.1410; 0.4397 0.5812 0.8100; 0.3146 0.5809 0.5615; 0.4354 0.5880 0.3180; 0.3181 0.5878 0.0652; 0.3713 0.3535 0.8725; 0.3869 0.3554 0.6189; 0.3668 0.3554 0.3699; 0.3883 0.3554 0.1211; 0.3072 0.0827 0.5404; 0.4387 0.0831 0.3155; 0.3208 0.0881 0.0764; 0.1209 0.8946 0.8683; 0.1166 0.8778 0.6116; 0.1174 0.8925 0.3716; 0.1364 0.8947 0.1222; 0.1860 0.6590 0.8206; 0.0699 0.6473 0.5731; 0.1860 0.6589 0.3170; 0.0691 0.6581 0.0720; 0.1198 0.3970 0.8755; 0.1325 0.3842 0.6242; 0.1151 0.3920 0.3741; 0.1378 0.3897 0.1243; 0.1780 0.1667 0.8287; 0.0791 0.1352 0.5939; 0.1830 0.1603 0.3168; 0.0697 0.1582 0.0688", "Se": "0.4397 0.0651 0.7881"}}, "notes_on_the_results": {"doubts": ["In every method the tetragonal cell has distorted with the cell's own period, and only 56 to 69% of the Hf and Zr that could have eight bonds keep them. That can halve its permittivity."]}, "run_times": ["one phase's search with PET-MAD, and its r²SCAN+rVV10 relaxations in our DFT code, 6 runs (96 atoms): 618 to 3,833 s each on 8 vCPUs (AMD EPYC, Intel Xeon).", "r²SCAN+rVV10 relaxations and responses to fields and strains, for 3 phases, in our DFT code (96 atoms): 3,654 s on 16 vCPUs (Intel Xeon).", "the phases relaxed again in r²SCAN, in our DFT code, with steps from PET-MAD (96 atoms): 273 s on 8 vCPUs (Intel Xeon).", "r²SCAN relaxations and responses to fields and strains, for 2 phases, in our DFT code (96 atoms): 2,367 s on 16 vCPUs (Intel Xeon).", "the phases relaxed again in PBEsol, in our DFT code, with steps from PET-MAD (96 atoms): 144 s on 8 vCPUs (AMD EPYC).", "PBEsol relaxations and responses to fields and strains, for 3 phases, in our DFT code (96 atoms): 1,548 s on 16 vCPUs (Intel Xeon).", "the phases relaxed again in LDA, in our DFT code, with steps from PET-MAD (96 atoms): 159 s on 8 vCPUs (AMD EPYC).", "LDA relaxations and responses to fields and strains, for 3 phases, in our DFT code (96 atoms): 1,361 s on 16 vCPUs (Intel Xeon).", "HSE06 relaxations and responses to fields and strains, for 3 phases, in our DFT code (96 atoms): 472 s on one H100."]}